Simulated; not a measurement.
{"formula": "Eu4B4O11F2", "space_group": "C2/c", "property": "relaxed structure and formation energy", "method": {"name": "r²SCAN", "program": "dft", "known_error": "On oxides and halides in our tests, it missed measured formation enthalpies by 0.07 eV per atom and volumes by 1% on average. Its competing phases and elements may have used any of our builds. Put on one zero, their energies agreed within 0.13 meV per atom in nine of ten, but about one magnetic run in fifty ended in another state."}, "notes": ["A learned potential took the relaxation's first steps, and DFT finished it. No distortion of lower symmetry was looked for, except any that an order of spins or orbitals brings, so the crystal may be unstable against one.", "The hull is built from a list of measured and predicted phases of these elements, in the same method. Most of those were relaxed by a learned potential and then loosely by DFT, which in a few left the potential's cell as it was.", "A label such as Eu1 counts that element's sites, in the structure's order.", "Our list of phases has no other structure of this formula, so none was compared.", "r²SCAN puts Eu's filled 4f levels too high, which narrows the gap of a compound of divalent Eu or closes it, and its volume can be 5% too small. It also binds trivalent Eu too weakly, by about 0.6 eV for each Eu atom beyond its usual error, in our test against measurement.", "Beside the open 4f shell of trivalent Ce, Eu or Yb, the gap in r²SCAN usually opens at the 4f levels, and was 4 to 8 times too narrow in our tests on five oxides.", "r²SCAN can choose the wrong magnetic order, or give one to a crystal that really has none."], "caution": "Some of these results are doubtful; see the notes after them.", "values": {"formation_energy_eV_per_atom": -3.091, "energy_above_hull_meV_per_atom": 22, "cohesive_energy_eV_per_atom": 6.26, "band_gap_eV": 0.31, "gap_is_direct": true, "least_direct_gap_eV": 0.31, "density_g_per_cm3": 6.52, "volume_Å3_per_atom": 10.49, "magnetic_order": "ferromagnetic", "kind_of_order_is_decided_in_this_method": true, "net_moment_μB_per_formula_unit": 24.0, "dimensions_of_bonding": 3, "is_polar": false, "nearest_neighbours_Å": {"B–O": 1.36, "Eu–O": 2.32, "Eu–F": 2.44}, "neighbours": {"Eu1": "9 O at 2.36 to 2.83 Å and 1 F at 2.44 Å", "Eu2": "6 O at 2.32 to 2.47 Å and 3 F (1 at 2.52, 1 at 2.61 and 1 at 2.75 Å)", "B1": "4 O at 1.42 to 1.55 Å", "B2": "3 O (1 at 1.36, 1 at 1.37 and 1 at 1.39 Å)", "O1 and O3": "2 B at 1.39 to 1.55 Å (125 to 134° apart) and 2 Eu at 2.40 to 2.67 Å", "O2 and O6": "1 B at 1.37 to 1.46 Å and 3 Eu at 2.32 to 2.57 Å", "O4 and O5": "1 B at 1.36 to 1.42 Å and 3 Eu (2 at 2.36 to 2.46 and 1 at 2.78 to 2.83 Å)", "F": "4 Eu at 2.44 to 2.75 Å"}, "shortest_distances_of_other_pairs_Å": {"Eu–B": 3.0, "Eu–Eu": 3.68}, "lowest_mixture_of_other_formulas": [{"formula": "EuBO3", "space_group": "Cmcm", "share_of_atoms": 0.648, "formation_energy_eV_per_atom": -3.023, "structure_is_by_analogy": true}, {"formula": "Eu3B8O16", "space_group": "P-1", "share_of_atoms": 0.206, "formation_energy_eV_per_atom": -2.88, "structure_is_by_analogy": true}, {"formula": "Eu2F5", "space_group": "C2/c", "share_of_atoms": 0.133, "formation_energy_eV_per_atom": -4.216, "structure_is_from": "our own calculations"}, {"formula": "O2", "space_group": "C2/m", "share_of_atoms": 0.013, "formation_energy_eV_per_atom": -0.028, "structure_is_from": "the Materials Project"}], "energy_above_that_mixture_meV_per_atom": 22}, "structure": {"cell": {"a": 13.719, "b": 4.688, "c": 13.702, "beta": 90.84}, "sites": [["Eu", "8f", 0.0611, 0.0134, 0.3707], ["Eu", "8f", 0.22, 0.0125, 0.1285], ["B", "8f", 0.0929, 0.4656, 0.2139], ["B", "8f", 0.0947, 0.4558, 0.5254], ["O", "4e", 0, 0.3412, 0.25], ["O", "8f", 0.0771, 0.1707, 0.537], ["O", "8f", 0.0895, 0.3655, 0.1062], ["O", "8f", 0.1015, 0.2358, 0.7268], ["O", "8f", 0.1136, 0.4435, 0.9346], ["O", "8f", 0.1721, 0.2996, 0.2575], ["F", "8f", 0.2301, 0.0224, 0.4282]], "relaxed_in": "r²SCAN", "before_relaxation": {"source": "a calculated one from the Materials Project", "space_group": "C2/c", "cell": {"a": 13.991, "b": 4.734, "c": 13.945, "beta": 90.94}, "sites": [["Eu", "8f", 0.0608, 0.0169, 0.3716], ["Eu", "8f", 0.2218, 0.0171, 0.1269], ["B", "8f", 0.0911, 0.473, 0.2119], ["B", "8f", 0.0953, 0.4561, 0.5263], ["O", "4e", 0, 0.3498, 0.25], ["O", "8f", 0.0785, 0.1708, 0.5355], ["O", "8f", 0.088, 0.3711, 0.1071], ["O", "8f", 0.0994, 0.2269, 0.7245], ["O", "8f", 0.1134, 0.44, 0.937], ["O", "8f", 0.1707, 0.3211, 0.2568], ["F", "8f", 0.2307, 0.0243, 0.4248]]}}, "notes_on_the_results": {"notes": ["Through its 9 O and 1 F, Eu1 shares faces with 3 Eu, edges with 4 Eu and 3 B, and corners with 2 Eu and 5 B. Through its 6 O and 3 F, Eu2 shares faces with 2 Eu, edges with 5 Eu and 1 B, and corners with 4 Eu and 5 B. Through its 4 O, B1 shares edges with 3 Eu, and corners with 4 Eu and 2 B (B–O–B 125 to 134°). Through its 3 O, B2 shares an edge with 1 Eu, and corners with 6 Eu and 1 B (B–O–B 125°).", "The formation energy is relative to distorted bcc Eu (antiferromagnetic in r²SCAN), α-rhombohedral B, O₂ molecules and F₂ molecules.", "The relaxed crystal is itself among the listed phases, one from the Materials Project, and the Materials Project or the COD lists a sample in its space group.", "Its Eu has a moment of about 6 μB, which marks it as trivalent, or nearly so. The real trivalent ion has no moment in its ground state, since its orbital moment, which is left out here, cancels its spin. r²SCAN also puts its one empty majority-spin 4f level at or just above the Fermi level, which closes any real gap or makes it far too narrow.", "The band gap is direct, at a point near k = (0, 0.52, 0). Both edges of the gap belong to the majority spin. The conduction bands are as low at a point near k = (0, 0.38, 0), to within 0.01 eV. Here k is in the reciprocal axes of the conventional cell."]}, "run_times": {"relaxation_and_ground_state": ["The learned potential PET-OMat, first guess at the structure, which DFT may not use (42 atoms): 27 s on 4 vCPUs (AMD EPYC).", "r²SCAN single point, 57 runs (spin-polarised): from 16 s (42 atoms, 48 k-points, light settings) to 1.7 min (42 atoms, 80 k-points) on 16 vCPUs (AMD EPYC), summing to 36 min.", "r²SCAN relaxation (42 atoms, 48 k-points, spin-polarised, 7 steps): 54 s on 16 vCPUs (AMD EPYC).", "r²SCAN single point with band energies, 2 runs (42 atoms, 80 k-points, spin-polarised): 48 s (bands at 17 k-points) and 88 s (bands at 108 k-points) on 16 vCPUs (AMD EPYC).", "Together these used 11 vCPU-hours."]}}